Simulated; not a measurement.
{"material": "amorphous Ca₅₅Mg₄₅", "nominal_atomic_percent": {"Ca": 55.0, "Mg": 45.0}, "how_its_cells_were_made": "The learned potential PET-MAD-S 1.6 cooled 6 melts of about 100 atoms (starting temperature 1300 to 1400 K) at 14 to 15 K/ps, with its pressure corrected to DFT's, to 45% of their starting temperature, and then to 300 K in a few ps. VASP, in r²SCAN at one k-point, without spin, then relaxed each glass's atoms and volume at 0 K. So fast a quench leaves more disorder than a real glass has, and the composition may really crystallise or unmix.", "cell": "Number 1 of 6. One cell's values scatter about the glass's.", "atoms_in_the_cell": {"Ca": 55, "Mg": 45}, "structure": {"method": "A learned potential's quench, relaxed in r²SCAN by VASP.", "cubic_cell_side_angstrom": 14.978, "positions_angstrom": {"Ca": [[4.33, 0.13, 5.73], [8.63, 3.17, 0.85], [10.01, 12.75, 3.32], [14.55, 10.21, 6.05], [7.96, 10.66, 10.15], [8.63, 6.07, 7.03], [13.48, 13.65, 9.77], [7.22, 12.19, 0.82], [3.63, 14.74, 9.44], [9.96, 12.92, 7.33], [3.67, 10.69, 14.9], [14.59, 4.65, 13.62], [0.81, 0.46, 7.0], [4.76, 2.97, 1.3], [14.76, 4.13, 7.23], [13.92, 1.72, 3.83], [12.8, 8.57, 13.43], [6.37, 11.79, 6.57], [6.83, 0.19, 2.93], [10.66, 5.24, 12.64], [3.07, 9.62, 6.39], [1.68, 7.83, 12.94], [8.78, 13.45, 12.43], [0.1, 6.56, 4.36], [10.17, 1.31, 3.88], [13.3, 13.29, 5.14], [7.99, 4.17, 10.31], [4.47, 11.85, 3.39], [2.27, 3.23, 4.24], [5.39, 12.72, 12.41], [2.49, 5.73, 9.75], [1.84, 12.03, 11.78], [1.06, 2.39, 10.59], [7.72, 5.95, 2.81], [1.14, 1.85, 0.65], [10.98, 11.65, 14.68], [12.08, 1.43, 7.17], [11.44, 4.57, 4.73], [13.46, 13.77, 1.25], [2.43, 8.63, 2.64], [9.5, 0.75, 9.66], [10.44, 7.9, 9.94], [14.25, 9.76, 10.12], [12.17, 2.21, 0.17], [5.72, 8.11, 8.79], [12.32, 7.43, 6.92], [9.21, 8.94, 1.26], [6.01, 7.91, 5.21], [13.76, 6.04, 10.31], [12.44, 2.35, 11.11], [3.48, 0.85, 13.08], [11.46, 6.08, 1.27], [12.93, 9.66, 2.58], [6.13, 3.47, 5.16], [4.84, 6.73, 14.85]], "Mg": [[5.91, 9.01, 2.04], [11.17, 4.43, 8.66], [6.74, 0.58, 14.43], [1.55, 13.37, 14.97], [0.22, 10.44, 0.08], [7.74, 0.12, 6.27], [3.22, 2.9, 7.67], [7.57, 7.48, 11.57], [4.66, 9.19, 11.8], [14.78, 0.17, 12.94], [11.78, 14.49, 12.86], [4.5, 3.08, 10.61], [9.32, 1.85, 12.87], [4.26, 5.86, 3.26], [1.95, 12.66, 5.51], [14.78, 7.33, 0.89], [5.49, 4.89, 8.19], [9.58, 9.18, 12.9], [8.04, 10.23, 4.06], [14.23, 4.41, 2.06], [3.23, 6.0, 6.3], [11.18, 10.42, 5.33], [8.99, 2.79, 6.97], [1.85, 14.69, 3.17], [9.69, 14.83, 0.55], [0.89, 11.71, 2.82], [13.77, 12.11, 12.97], [1.47, 12.05, 8.4], [4.27, 14.24, 0.95], [6.78, 9.52, 13.85], [2.04, 5.27, 1.17], [6.57, 0.98, 11.38], [0.68, 7.51, 7.69], [6.34, 3.63, 13.28], [6.24, 1.83, 8.32], [2.46, 9.16, 9.68], [8.92, 9.4, 7.01], [3.0, 4.26, 13.15], [11.73, 10.48, 8.28], [4.49, 11.41, 9.37], [5.11, 5.97, 11.57], [11.28, 11.33, 11.23], [6.86, 13.75, 9.19], [8.08, 6.34, 14.34], [10.09, 7.8, 4.34]]}}, "density": {"method": "The volume that VASP's r²SCAN gave after the learned potential's quench.", "known_error": "Against 31 measured amorphous metals it was 3% high on average, and its root-mean-square error in a change was 9%.", "g_per_cm3": 1.63}, "resistivity": {"method": "Calculated by the Kubo–Greenwood formula, in r²SCAN without spin, by our plane-wave PAW DFT code, at 500 eV on a shifted 3×3×3 mesh. The formula's delta function is broadened to a half-width of 0.1 eV at 1/e of its height. The conductivity is averaged over the axes. The structure is VASP's relaxed one, with no thermal motion, so the temperature enters only by the Fermi function. Spin–orbit coupling, localisation beyond the cell, and a real sample's impurities, voids and surfaces are left out.", "known_error": "It narrowly missed our bar on 93 measured amorphous metals with under 40% of Mn, Fe and Co. It was about 10% low on average, and the root-mean-square error of the logarithm was 26% (32% among films), against 53% for one constant. By a split made afterwards, the 71 that are based on transition metals give 21% against 28%, with 83% of clearly different pairs in the right order, where our bar is 85%. All ten that measure over 300 µΩ cm came out at 0.4 to 0.7 of that. Only one of the 93 held nitrogen, and none was a boride or phosphide of an early transition metal.", "cautions": ["Some of these results are doubtful; see the notes after them."], "at_300_k_microohm_cm": 62.2, "at_other_broadenings_microohm_cm": {"0.05 eV": 61.6, "0.2 eV": 73.2, "0.4 eV": 109.0}, "notes_on_the_results": {"cautions": ["In this cell, the program found no broadening at which the conductivity is level at 300 K.", "Among the 16 checked alloys that were calculated at under 100 µΩ cm, one constant did nearly as well as this method (27% against 24%), and so good a conductor can need a larger cell."]}}, "density_of_states": {"method": "Our sums over the same levels, in r²SCAN without spin, by our plane-wave PAW DFT code, each broadened by exp(−x²/s²) with s = 0.15 eV, and counting both spins.", "known_error": "It wasn't checked against measurements. A measured Sommerfeld coefficient is larger than the bare one, by the electrons' coupling to vibrations and spins.", "at_the_fermi_level_per_ev_and_atom": 0.84}, "run_times": ["r²SCAN ground state and Kubo–Greenwood sums in our DFT code (100 atoms): 416 s on 16 vCPUs (AMD EPYC)."]}